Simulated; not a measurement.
{"formula": "Bi12SnO20", "space_group": "I23", "property": "core-level shift in X-ray photoemission", "of": {"line": "Sn 3d", "reference": "white tin, in space group 141"}, "method": {"name": "r²SCAN without spin–orbit coupling, with a core electron taken out of one atom in a supercell of 33 atoms, and the valence electrons relaxed (ΔSCF). Our own script subtracts the reference crystal's result", "program": "VASP 6.6.1, with our DFT code and pydefect 0.10.1 for a charged supercell's images", "known_error": "In our tests on 16 lines of oxides with a gap, 11 shifts were 0.4 to 1.5 eV above the measured ones, by 1.1 on average, and the others, which were Ti's and those of the narrow-gap Bi₂O₂Se, were up to 0.8 below them."}, "notes": ["The hole leaves the supercell charged. The screening part includes a correction of +0.45 eV for its periodic images, with the electrons' permittivity of 5.7 that our DFT code gives in r²SCAN.", "Counted from the valence band's top, as the known error's measurements of such crystals are too, a shift tells as much of that top as of the atom's charge. Counted from the Fermi level, as most spectra are, the line would lie higher by up to that top's real distance from the conduction band. The top is r²SCAN's, whose error differs between kinds of state, so a small shift between two crystals with unlike tops may be the functional's.", "A positive shift is a higher binding energy than the reference's. The initial-state part is from the level's depth in the ground state, and the screening part is positive where the hole is screened less well than in the reference. Satellites, vibrations and surfaces are left out.", "The level's depth is from the crystal's own cell, and the screening part from two runs of the supercell with the same settings, with the hole and without. There the hole's atom is a species of its own, and the others may have softer PAW files.", "The reference was calculated at its measured structure.", "The remaining notes are on the crystal's structure and ground state.", "With spin–orbit coupling a gap in r²SCAN is usually too narrow, so it needn't be nearer the real one than the gap without."], "caution": "The crystal's structure or ground state is in some doubt; see the notes after the results.", "structure": {"cell": {"a": 10.26}, "sites": [["Bi", "24f", 0.0153, 0.1767, 0.3198], ["Sn", "2a", 0, 0, 0], ["O", "8c", 0.1888, 0.1888, 0.1888], ["O", "8c", 0.3894, 0.3894, 0.3894], ["O", "24f", 0.0119, 0.3661, 0.7455]], "relaxed_in": "r²SCAN", "starting_structure": "a calculated one from the Materials Cloud three-dimensional crystals database, as copied in the data set Massive Atomic Diversity"}, "values": {"binding_energy_from_the_valence_band_top_eV": 484.57, "binding_energy_shift_eV": -0.33, "initial_state_part_eV": -1.85, "screening_part_eV": 1.52, "counted_from": "the valence band's top", "reference_counted_from": "the Fermi level"}, "ground_state": {"method": "r²SCAN", "program": "our DFT code", "energy_above_hull_meV_per_atom": 16, "magnetic_order": "none"}, "notes_on_the_results": {"notes": ["The remaining notes are on the crystal's structure and ground state.", "The ground state's band edges weren't searched for again with spin–orbit coupling, so its gap with that may be too wide.", "Without spin–orbit coupling, a wide gap in r²SCAN of an oxide of Bi is typically within about 10% of the measured edge of absorption."]}, "run_times": {"this_property": ["Our DFT code, r²SCAN DFPT permittivity and Born charges with their ground state (33 atoms, 32 k-points, 32-point k-mesh for the density and further k-points of its own for the field's response): 36 s on 16 vCPUs (AMD EPYC).", "pydefect, image-charge correction: 1 s on 4 vCPUs (AMD EPYC).", "Its runs, timed or not, include those on its reference."]}}